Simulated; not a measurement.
{"series": "Li through graphene with no defect, under biaxial tension", "what_changes": "the strain", "about": "These values are gathered from the members' own records, and the series may have further members that aren't given here. A pair of members is compared in the methods that have both. The methods disagree on it if two put it in opposite orders, each by more than any stated margin, and it's otherwise too close to tell if one is within that margin. Signs are counted likewise. A percentage is null where the mean size is within the margin. Agreement between methods doesn't show that they're right.", "quantities": [{"quantity": "the barrier for one neutral atom to pass through, from where it lands on the upper face (0 where it falls into the opening; a low one can hide a deep trap, as it leaves out the energy to get away), in eV", "methods_and_checks": ["Plane-wave PAW DFT in our DFT code, on a neutral, free-standing sheet. r²SCAN+rVV10 (in TaS₂ and NbS₂, rev-vdW-DF2) relaxed the minima and paths, which the learned potential PET-MAD-S 1.6 proposed, and the other functionals are single points at its structures. The barriers are unchecked, as we found no measured one for a metal's passage through a known opening. Against related measurements, mostly on supported sheets or bulk crystals, r²SCAN+rVV10 missed two of our marks. Taking a top under the free atom's energy plus 0.3 eV as passable, it gave 4 of 5 reported outcomes (3 of them inferred with DFT's help), but not the only one that was blocked, Au at bilayer silica. For K on graphene it gave a binding 46% (0.46 eV) stronger, and a height just over 7% lower, than those on graphite, against marks of 25% and 7%. It met our marks on 6 bond lengths in graphene's holes (1.2% off on average; 4 are EXAFS fits of N-doped carbon powders) and on adatoms' sites and magnetism (5 of 6 right, but not Co's site). The search can miss a lower path or minimum. A second one, with other random starts and twice the effort, moved 5 of 58 random cases' barriers by over 0.1 eV: one down by 0.4 eV (53%), and four up by 8 to 14%. Another learned potential led DFT to a barrier over 0.1 eV lower in 2 of 27 (by 4 to 5%), and to such a deeper minimum in 1 of 28 (by 7% of its binding). Cells about twice as large moved 10 barriers by 0.05 eV on average (1.5% of their mean, but 45% of the smallest), and their binding energies by up to 7%, though the cases that depend most on the k-mesh weren't among them. In 4 cases VASP, on the same structures, differed by up to 0.02 eV in the barrier (at most 8%) and up to 0.13 eV in the binding energy (29% of that one)."], "members": [{"member": "0%", "r²SCAN+rVV10": 7.58, "HSE06+rVV10": 7.54, "rev-vdW-DF2": 7.52, "RPBE": 7.66}, {"member": "2%", "r²SCAN+rVV10": 6.67, "HSE06+rVV10": 6.64, "rev-vdW-DF2": 6.62, "RPBE": 6.76}, {"member": "4%", "r²SCAN+rVV10": 5.84, "HSE06+rVV10": 5.82, "rev-vdW-DF2": 5.8, "RPBE": 5.93}, {"member": "6%", "r²SCAN+rVV10": 5.07, "HSE06+rVV10": 5.06, "rev-vdW-DF2": 5.04, "RPBE": 5.16}], "agreement": {"margin": 0.1, "all methods": {"on_each_member's_sign": {"agree": 4, "disagree": 0}, "on_each_pair's_order": {"agree": 6, "disagree": 0}}, "HSE06+rVV10 against r²SCAN+rVV10": {"on_each_member's_sign": {"agree": 4, "disagree": 0}, "on_each_pair's_order": {"agree": 6, "disagree": 0}, "mean_difference": -0.025, "mean_absolute_difference_as_percent_of_the_mean_size": 0.4, "mean_absolute_difference_in_changes_between_members_as_percent_of_their_mean_size": 1.2}, "rev-vdW-DF2 against r²SCAN+rVV10": {"on_each_member's_sign": {"agree": 4, "disagree": 0}, "on_each_pair's_order": {"agree": 6, "disagree": 0}, "mean_difference": -0.045, "mean_absolute_difference_as_percent_of_the_mean_size": 0.7, "mean_absolute_difference_in_changes_between_members_as_percent_of_their_mean_size": 1.2}, "RPBE against r²SCAN+rVV10": {"on_each_member's_sign": {"agree": 4, "disagree": 0}, "on_each_pair's_order": {"agree": 6, "disagree": 0}, "mean_difference": 0.0875, "mean_absolute_difference_as_percent_of_the_mean_size": 1.4, "mean_absolute_difference_in_changes_between_members_as_percent_of_their_mean_size": 0.4}}}, {"quantity": "the atom's binding energy in the deepest minimum that was found at the opening with the sheet's atoms in their places, from the free atom (positive where it binds), in eV", "methods_and_checks": ["Plane-wave PAW DFT in our DFT code, on a neutral, free-standing sheet. r²SCAN+rVV10 (in TaS₂ and NbS₂, rev-vdW-DF2) relaxed the minima and paths, which the learned potential PET-MAD-S 1.6 proposed, and the other functionals are single points at its structures. The barriers are unchecked, as we found no measured one for a metal's passage through a known opening. Against related measurements, mostly on supported sheets or bulk crystals, r²SCAN+rVV10 missed two of our marks. Taking a top under the free atom's energy plus 0.3 eV as passable, it gave 4 of 5 reported outcomes (3 of them inferred with DFT's help), but not the only one that was blocked, Au at bilayer silica. For K on graphene it gave a binding 46% (0.46 eV) stronger, and a height just over 7% lower, than those on graphite, against marks of 25% and 7%. It met our marks on 6 bond lengths in graphene's holes (1.2% off on average; 4 are EXAFS fits of N-doped carbon powders) and on adatoms' sites and magnetism (5 of 6 right, but not Co's site). The search can miss a lower path or minimum. A second one, with other random starts and twice the effort, moved 5 of 58 random cases' barriers by over 0.1 eV: one down by 0.4 eV (53%), and four up by 8 to 14%. Another learned potential led DFT to a barrier over 0.1 eV lower in 2 of 27 (by 4 to 5%), and to such a deeper minimum in 1 of 28 (by 7% of its binding). Cells about twice as large moved 10 barriers by 0.05 eV on average (1.5% of their mean, but 45% of the smallest), and their binding energies by up to 7%, though the cases that depend most on the k-mesh weren't among them. In 4 cases VASP, on the same structures, differed by up to 0.02 eV in the barrier (at most 8%) and up to 0.13 eV in the binding energy (29% of that one)."], "members": [{"member": "0%", "r²SCAN+rVV10": 1.38, "HSE06+rVV10": 1.32, "rev-vdW-DF2": 1.31, "RPBE": 1.03}, {"member": "2%", "r²SCAN+rVV10": 1.58, "HSE06+rVV10": 1.52, "rev-vdW-DF2": 1.5, "RPBE": 1.22}, {"member": "4%", "r²SCAN+rVV10": 1.76, "HSE06+rVV10": 1.69, "rev-vdW-DF2": 1.67, "RPBE": 1.4}, {"member": "6%", "r²SCAN+rVV10": 1.93, "HSE06+rVV10": 1.86, "rev-vdW-DF2": 1.83, "RPBE": 1.57}], "agreement": {"margin": 0.1, "all methods": {"on_each_member's_sign": {"agree": 4, "disagree": 0}, "on_each_pair's_order": {"agree": 6, "disagree": 0}}, "HSE06+rVV10 against r²SCAN+rVV10": {"on_each_member's_sign": {"agree": 4, "disagree": 0}, "on_each_pair's_order": {"agree": 6, "disagree": 0}, "mean_difference": -0.065, "mean_absolute_difference_as_percent_of_the_mean_size": 3.9, "mean_absolute_difference_in_changes_between_members_as_percent_of_their_mean_size": 2.2}, "rev-vdW-DF2 against r²SCAN+rVV10": {"on_each_member's_sign": {"agree": 4, "disagree": 0}, "on_each_pair's_order": {"agree": 6, "disagree": 0}, "mean_difference": -0.085, "mean_absolute_difference_as_percent_of_the_mean_size": 5.1, "mean_absolute_difference_in_changes_between_members_as_percent_of_their_mean_size": 5.5}, "RPBE against r²SCAN+rVV10": {"on_each_member's_sign": {"agree": 4, "disagree": 0}, "on_each_pair's_order": {"agree": 6, "disagree": 0}, "mean_difference": -0.357, "mean_absolute_difference_as_percent_of_the_mean_size": 21.5, "mean_absolute_difference_in_changes_between_members_as_percent_of_their_mean_size": 1.6}}}]}